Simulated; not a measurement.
{"stack_from_the_bottom_up": "Rh(111) | 4 atomic planes of TiN(001) | Rh(111)", "subject": "The electrical resistance and the adhesion of a thin crystalline layer between two conductors, as at the floor of a via in a chip's wiring.", "series": ["Conductors on both sides of 4 atomic planes of TiN(001) (what changes is the conductor, and with it the match of the lattices)", "Films of TiN(001) between two crystals of Rh(111) (what changes is the film's thickness)", "Liners between two crystals of Rh(111) (what changes is the liner, which is one sheet, a film of about 1 nm, or a few such films)"], "method": {"structure": "Plane-wave PAW r²SCAN in our DFT code, at 0 K, with a smooth cutoff centred on 510 eV and no spin–orbit coupling. The slab has 248 atoms and 100 Å², with vacuum beyond it and a dipole correction. Its crystals share one plane lattice, at which each bulk was relaxed along the normal. Each lead's outer planes keep that bulk's spacing, and the upper ones move as one block. The rest was relaxed with 10 k-points in the plane and 0.2 eV of Gaussian smearing, without spin.", "search": "The learned potentials PET-MAD-XS and PET-MAD proposed forms, in 360 relaxations and short anneals. Those varied each crystal's translation and twin, and the number of each lead's atoms at its face (by whole formula units), which come from or go to its bulk. 2 of 2 independent searches ended within 0.01 J/m² of PET-MAD's lowest. r²SCAN relaxed 6 forms, and the lowest that kept both leads' crystals whole is given. The faces, their terminations and orientation, and the repeat were chosen, and not searched. The interfaces were kept sharp, so mixing and reaction weren't tried.", "resistance": "Landauer transmission at zero bias between two semi-infinite perfect crystals, from plane-wave PAW DFT in our DFT code, in r²SCAN, PBEsol and LAK (the meta-GGA of Lebeda, Aschebrock and Kümmel), all on one structure. The junction's potential comes from a slab of 408 atoms, with about 15 Å or more of each crystal, k-points that span 38 Å or more, a Gaussian smearing of 0.1 eV and no search for lower electronic states. Each crystal's potential comes from a bulk run of its own. The plane waves fade out smoothly around 510 eV in r²SCAN, 480 eV in PBEsol and 570 eV in LAK. The conductance per area, G, is averaged over the electrons' energies at 300 K, with the atoms at rest, and is summed over 52 inequivalent k-points in r²SCAN, on a fixed mesh of 10×10. With G₁ and G₂ the perfect crystals' ballistic conductances, the specific resistance is 1/G − (1/G₁ + 1/G₂)/2, a formula that takes the arriving electrons' directions to be randomised. 1 fΩ m² is 10⁻¹⁵ Ω m².", "adhesion": "The work of adhesion parts two materials. A bare lead is left with a perfect, pure face, for which any atoms come from or go to its bulk, and a film stays on its other side. The stack has the same layers from both ends, so only its upper side was parted. Each half keeps the stack's plane lattice, and was shaken and relaxed by r²SCAN, with no search for reconstructions. The energies are single points with 18 k-points and 0.15 eV of smearing, extrapolated to none, each with a search for lower electronic states, which tries other magnetic orders in r²SCAN only. PBEsol and RPBE use r²SCAN's structures, scaled evenly to their own mean volume of the two leads."}, "checks_and_errors": {"resistance": "This method missed its lab check. On sharp joins of 27 pairs of elemental metals, the main method differed from the resistances measured in cold, mostly sputtered multilayers by a factor of 1.8 on average, with 16 too high, and several off by over threefold. A magnet counted by a quarter of the sum of its two spins' resistances. Without the 4 pairs that mix most in those samples the mean factor was 1.6. Where two pairs' measurements differ by over 75%, it ordered them rightly 83% of the time. Through a layer of h-BN it was many orders of magnitude under the one measurement, whose transferred sheet may not have been in clean contact. We found no usable measurement for a conducting liner, a residue or a compound's join. As a second code, SIESTA with TBtrans repeated 88 of our smaller junctions in PBEsol, on the same structures and by the same formula. Of those, 53 had a liner or residue, and 81 were drawn at random. It gave no result on 2 more. It hadn't finished 2 more. Our DFT code's whole resistance differed from SIESTA's by a median 1.9%, and by at most 17%.", "adhesion": "Works of adhesion missed our lab check, on 12 similar pairs, nearly all with Cu. Clean cells at 0 K differed from the measurements, most of which were made hot, by 99% of their size on average (10 too high).", "our_tests_of_these_stacks": "In 12 stacks, longer leads with refined k-points moved the resistance by under 4%, but by 9% through graphene. In eight, denser k-points moved the work by under 1%. Relaxing 4 Å more of each lead moved the work by up to 3%, and the resistance by up to 4% in six joins and by 5, 9 and 21% through three crystalline films. In 11 such stacks drawn at random, a search of twice the effort from another seed found a form over 0.01 J/m² lower once, by 0.08 J/m². The match matters more: Mo(001) | TiN(001) | Mo(001) had about three times the resistance and twice the adhesion with Mo[100] along TiN[110], atom for atom, as with their cube axes aligned, at 8:9 cells.", "limits": "The film has no vacancies or grain boundaries, and its atoms are at rest, so it lacks a real film's own resistivity, and its resistance needn't rise with its thickness. A real liner is often amorphous, off its formula or oxidised. A small repeat has no widely spaced misfit dislocations, and fixes the crystals' orientation and strain."}, "layers_in_r²SCAN": {"lower Rh": {"crystal": "fcc", "surface_cells": 16, "principal_strains_in_the_plane_percent": [0.3, -0.8], "strain_along_the_normal_percent": 0.1}, "TiN": {"crystal": "rock salt", "surface_cells": 11, "principal_strains_in_the_plane_percent": [1.6, -0.5], "height_from_its_lowest_atom_to_its_highest_A": 6.61, "mean_and_largest_distance_of_an_atom_from_its_crystal's_site_A": [0.06, 0.16], "least_angle_between_its_closest_rows_of_metal_atoms_and_those_of_the_crystal_below_deg": 4}, "upper Rh": {"crystal": "fcc", "surface_cells": 16, "principal_strains_in_the_plane_percent": [0.3, -0.8], "strain_along_the_normal_percent": 0.1, "least_angle_between_its_closest_rows_of_metal_atoms_and_those_of_the_crystal_below_deg": 4, "orientation": "the lower lead's, turned by 180° about the normal"}, "atoms_added_to_the_lower_and_the_upper_lead's_perfect_face": [0, 0]}, "resistance": {"by_method": {"r²SCAN": {"specific_resistance_fOhm_m2": 2.54, "conductance_per_fOhm_m2": 0.335, "perfect_crystal's_ballistic_conductance_per_fOhm_m2": 2.22, "percent_of_channels_reflected": 84.9, "change_in_the_resistance_on_every_other_k_point_percent": 0.3}, "PBEsol": {"specific_resistance_fOhm_m2": 2.37, "conductance_per_fOhm_m2": 0.3547, "perfect_crystal's_ballistic_conductance_per_fOhm_m2": 2.21, "percent_of_channels_reflected": 84.0, "change_in_the_resistance_on_every_other_k_point_percent": -0.1}, "LAK": {"specific_resistance_fOhm_m2": 2.69, "conductance_per_fOhm_m2": 0.3187, "perfect_crystal's_ballistic_conductance_per_fOhm_m2": 2.23, "percent_of_channels_reflected": 85.7, "change_in_the_resistance_on_every_other_k_point_percent": 0.4}}, "range_across_methods_as_percent_of_their_mean": 12.8, "what_it_adds_to_a_via_of_10_by_10_nm_in_r²SCAN_ohm": 25.4}, "adhesion": {"TiN | upper Rh": {"work_of_adhesion_J_m2": {"r²SCAN": 2.12, "PBEsol": 2.25, "RPBE": 1.4}, "work_functions_of_the_parted_faces_in_r²SCAN_eV": {"lower half": 2.81, "upper half": 5.14}}}, "with_copper_for_comparison": {"Cu(111) | 4 atomic planes of TiN(001) | Cu(111)": {"specific_resistance_fOhm_m2": {"r²SCAN": 2.28, "PBEsol": 2.24, "LAK": 2.31}, "work_of_adhesion_J_m2": {"r²SCAN": 1.35, "PBEsol": 1.46, "RPBE": 0.74}}}, "bonds_and_charges_in_r²SCAN": {"lower Rh | TiN": {"spacing_of_the_two_first_layers_A": 2.26, "their_ranges_of_heights_A": [0.4, 0.3], "pairs_of_the_two_materials": {"Rh-N": {"shortest_A": 2.2, "within_2.56_A": {"per_nm2": 8.0, "mean_A": 2.25}}, "Rh-Ti": {"shortest_A": 2.39, "within_3.44_A": {"per_nm2": 41.2, "mean_A": 2.88}}}, "atoms_at_the_interface": {"lower Rh": {"Rh": {"atoms": 16, "mean_bader_charge_e": -0.15, "mean_hirshfeld_moment_muB": -0.01}}, "TiN": {"Ti": {"atoms": 11, "mean_bader_charge_e": 1.83, "mean_hirshfeld_moment_muB": 0.0}, "N": {"atoms": 11, "mean_bader_charge_e": -1.65, "mean_hirshfeld_moment_muB": 0.0}}}}, "TiN | upper Rh": {"spacing_of_the_two_first_layers_A": 2.26, "their_ranges_of_heights_A": [0.29, 0.39], "pairs_of_the_two_materials": {"N-Rh": {"shortest_A": 2.2, "within_2.56_A": {"per_nm2": 8.0, "mean_A": 2.25}}, "Ti-Rh": {"shortest_A": 2.4, "within_3.44_A": {"per_nm2": 40.2, "mean_A": 2.87}}}, "atoms_at_the_interface": {"TiN": {"Ti": {"atoms": 11, "mean_bader_charge_e": 1.83, "mean_hirshfeld_moment_muB": 0.0}, "N": {"atoms": 11, "mean_bader_charge_e": -1.65, "mean_hirshfeld_moment_muB": 0.0}}, "upper Rh": {"Rh": {"atoms": 16, "mean_bader_charge_e": -0.15, "mean_hirshfeld_moment_muB": -0.01}}}}, "the leads' deeper relaxed planes": {"lower Rh": {"Rh": {"atoms": 32, "mean_bader_charge_e": 0.0, "mean_hirshfeld_moment_muB": -0.07}}, "upper Rh": {"Rh": {"atoms": 32, "mean_bader_charge_e": 0.0, "mean_hirshfeld_moment_muB": -0.07}}}, "net_bader_charge_e_per_nm2": {"lower Rh": -2.4, "TiN": 4.7, "upper Rh": -2.4}}, "notes": ["r²SCAN found moments of up to 0.5 μB in the stack, 0.5 μB in the lower half and 0.5 μB in the upper half, counting the slab's far faces. The other methods' single points lost them, so those moments may be an artefact of r²SCAN."], "structure": {"about": "The relaxed slab. Its first 32 atoms and its next 32 are perfect crystal, which the lower and the upper lead continue.", "cell_A": [[9.6146, 0.0, 0.0], [2.9341, 10.3556, 0.0], [0.0, 0.0, 42.0]], "atoms_A": [["Rh", 4.417, 4.334, 8.698], ["Rh", 7.004, 4.981, 8.698], ["Rh", 9.591, 5.628, 8.698], ["Rh", 2.563, 6.276, 8.698], ["Rh", 5.15, 6.923, 8.698], ["Rh", 7.737, 7.57, 8.698], ["Rh", 10.324, 8.217, 8.698], ["Rh", 3.297, 8.865, 8.698], ["Rh", 5.884, 9.512, 8.698], ["Rh", 8.471, 10.159, 8.698], ["Rh", 8.124, 0.451, 8.698], ["Rh", 1.096, 1.098, 8.698], ["Rh", 3.683, 1.745, 8.698], ["Rh", 6.27, 2.392, 8.698], ["Rh", 8.857, 3.04, 8.698], ["Rh", 1.83, 3.687, 8.698], ["Rh", 5.521, 5.418, 6.5], ["Rh", 8.108, 6.065, 6.5], ["Rh", 10.695, 6.712, 6.5], ["Rh", 3.667, 7.359, 6.5], ["Rh", 6.254, 8.006, 6.5], ["Rh", 8.841, 8.654, 6.5], ["Rh", 11.428, 9.301, 6.5], ["Rh", 4.401, 9.948, 6.5], ["Rh", 4.054, 0.24, 6.5], ["Rh", 6.641, 0.887, 6.5], ["Rh", 9.228, 1.534, 6.5], ["Rh", 2.2, 2.181, 6.5], ["Rh", 4.787, 2.829, 6.5], ["Rh", 7.374, 3.476, 6.5], ["Rh", 9.961, 4.123, 6.5], ["Rh", 2.934, 4.77, 6.5], ["Rh", 6.954, 0.235, 32.839], ["Rh", 7.301, 9.943, 32.839], ["Rh", 4.714, 9.296, 32.839], ["Rh", 11.742, 8.649, 32.839], ["Rh", 9.155, 8.002, 32.839], ["Rh", 6.568, 7.354, 32.839], ["Rh", 3.981, 6.707, 32.839], ["Rh", 11.008, 6.06, 32.839], ["Rh", 8.421, 5.413, 32.839], ["Rh", 5.834, 4.765, 32.839], ["Rh", 3.247, 4.118, 32.839], ["Rh", 10.275, 3.471, 32.839], ["Rh", 7.688, 2.824, 32.839], ["Rh", 5.101, 2.177, 32.839], ["Rh", 2.514, 1.529, 32.839], ["Rh", 9.541, 0.882, 32.839], ["Rh", 8.058, 1.318, 35.037], ["Rh", 5.471, 0.671, 35.037], ["Rh", 2.884, 0.024, 35.037], ["Rh", 3.231, 9.732, 35.037], ["Rh", 10.259, 9.085, 35.037], ["Rh", 7.672, 8.438, 35.037], ["Rh", 5.085, 7.791, 35.037], ["Rh", 2.498, 7.143, 35.037], ["Rh", 9.525, 6.496, 35.037], ["Rh", 6.938, 5.849, 35.037], ["Rh", 4.351, 5.202, 35.037], ["Rh", 1.764, 4.555, 35.037], ["Rh", 8.792, 3.907, 35.037], ["Rh", 6.205, 3.26, 35.037], ["Rh", 3.618, 2.613, 35.037], ["Rh", 1.031, 1.966, 35.037], ["Rh", 1.11, 1.1, 15.114], ["Rh", 3.681, 1.709, 15.171], ["Rh", 6.272, 2.296, 15.372], ["Rh", 8.891, 3.002, 15.458], ["Rh", 1.902, 3.694, 15.479], ["Rh", 4.525, 4.306, 15.48], ["Rh", 7.049, 4.989, 15.305], ["Rh", 9.597, 5.66, 15.264], ["Rh", 2.54, 6.332, 15.284], ["Rh", 5.064, 6.971, 15.481], ["Rh", 7.68, 7.586, 15.492], ["Rh", 10.302, 8.258, 15.478], ["Rh", 3.299, 8.966, 15.405], ["Rh", 5.901, 9.556, 15.178], ["Rh", 8.473, 10.17, 15.11], ["Rh", 8.132, 0.463, 15.097], ["Rh", 2.206, 2.185, 13.01], ["Rh", 4.802, 2.815, 13.082], ["Rh", 7.392, 3.434, 13.13], ["Rh", 9.987, 4.085, 13.146], ["Rh", 2.962, 4.746, 13.152], ["Rh", 5.537, 5.404, 13.145], ["Rh", 8.111, 6.056, 13.108], ["Rh", 10.691, 6.705, 13.1], ["Rh", 3.655, 7.356, 13.12], ["Rh", 6.237, 7.98, 13.119], ["Rh", 8.839, 8.614, 13.077], ["Rh", 11.438, 9.269, 13.05], ["Rh", 4.414, 9.925, 12.995], ["Rh", 4.068, 0.229, 12.954], ["Rh", 6.652, 0.883, 12.964], ["Rh", 9.232, 1.54, 12.978], ["Rh", 3.321, 3.267, 10.878], ["Rh", 5.903, 3.906, 10.902], ["Rh", 8.49, 4.547, 10.903], ["Rh", 1.467, 5.193, 10.903], ["Rh", 4.054, 5.837, 10.917], ["Rh", 6.632, 6.482, 10.908], ["Rh", 9.216, 7.122, 10.891], ["Rh", 11.802, 7.767, 10.881], ["Rh", 4.772, 8.403, 10.873], ["Rh", 7.361, 9.05, 10.857], ["Rh", 9.952, 9.703, 10.853], ["Rh", -0.006, 0.002, 10.847], ["Rh", 2.581, 0.661, 10.833], ["Rh", 5.173, 1.318, 10.834], ["Rh", 7.758, 1.972, 10.839], ["Rh", 10.347, 2.62, 10.853], ["Ti", 3.257, 5.148, 17.556], ["Ti", 10.007, 4.258, 17.566], ["Ti", 7.179, 3.322, 17.552], ["Ti", 4.313, 2.342, 17.51], ["Ti", 1.425, 1.415, 17.465], ["Ti", 8.088, 0.428, 17.498], ["Ti", 8.097, 9.814, 17.471], ["Ti", 5.225, 8.877, 17.526], ["Ti", 2.361, 7.893, 17.569], ["Ti", 9.148, 6.975, 17.592], ["Ti", 6.257, 6.074, 17.575], ["N", 11.015, 6.073, 17.762], ["N", 8.125, 5.154, 17.739], ["N", 5.193, 4.218, 17.622], ["N", 2.317, 3.28, 17.606], ["N", 9.058, 2.348, 17.57], ["N", 6.178, 1.406, 17.58], ["N", 3.302, 0.43, 17.667], ["N", 3.352, 9.803, 17.56], ["N", 10.086, 8.876, 17.589], ["N", 7.219, 7.942, 17.618], ["N", 4.338, 7.006, 17.62], ["Ti", 11.029, 6.081, 19.789], ["Ti", 8.108, 5.145, 19.77], ["Ti", 5.212, 4.207, 19.725], ["Ti", 2.342, 3.262, 19.719], ["Ti", 9.077, 2.317, 19.689], ["Ti", 6.181, 1.382, 19.685], ["Ti", 3.295, 0.431, 19.681], ["Ti", 3.343, 9.839, 19.676], ["Ti", 10.068, 8.906, 19.712], ["Ti", 7.196, 7.965, 19.729], ["Ti", 4.316, 7.012, 19.73], ["N", 9.102, 7.026, 19.726], ["N", 6.21, 6.082, 19.699], ["N", 3.32, 5.141, 19.706], ["N", 10.04, 4.197, 19.717], ["N", 7.15, 3.262, 19.685], ["N", 4.264, 2.322, 19.673], ["N", 1.371, 1.373, 19.633], ["N", 8.106, 0.434, 19.626], ["N", 8.155, 9.846, 19.667], ["N", 5.266, 8.899, 19.677], ["N", 2.381, 7.962, 19.699], ["Ti", 9.098, 7.033, 21.861], ["Ti", 6.205, 6.088, 21.854], ["Ti", 3.323, 5.134, 21.854], ["Ti", 10.045, 4.198, 21.844], ["Ti", 7.165, 3.255, 21.814], ["Ti", 4.292, 2.306, 21.812], ["Ti", 1.398, 1.368, 21.765], ["Ti", 8.092, 0.432, 21.749], ["Ti", 8.121, 9.857, 21.809], ["Ti", 5.245, 8.907, 21.812], ["Ti", 2.377, 7.966, 21.83], ["N", 7.174, 7.972, 21.863], ["N", 4.285, 7.026, 21.873], ["N", 11.016, 6.082, 21.913], ["N", 8.136, 5.142, 21.901], ["N", 5.241, 4.193, 21.862], ["N", 2.356, 3.253, 21.846], ["N", 9.08, 2.317, 21.814], ["N", 6.187, 1.373, 21.828], ["N", 3.296, 0.432, 21.843], ["N", 3.339, 9.844, 21.815], ["N", 10.061, 8.91, 21.844], ["Ti", 7.22, 7.994, 24.017], ["Ti", 4.335, 7.059, 24.074], ["Ti", 11.016, 6.093, 24.042], ["Ti", 8.072, 5.103, 24.067], ["Ti", 5.196, 4.174, 24.02], ["Ti", 2.334, 3.192, 23.972], ["Ti", 9.119, 2.258, 23.946], ["Ti", 6.243, 1.363, 23.957], ["Ti", 3.241, 0.435, 23.985], ["Ti", 3.298, 9.897, 23.971], ["Ti", 10.088, 8.978, 23.981], ["N", 5.225, 8.927, 23.923], ["N", 2.357, 7.993, 23.954], ["N", 9.09, 7.063, 23.974], ["N", 6.205, 6.081, 23.87], ["N", 3.329, 5.104, 23.963], ["N", 10.065, 4.165, 23.963], ["N", 7.193, 3.233, 23.925], ["N", 4.316, 2.298, 23.915], ["N", 1.378, 1.363, 23.788], ["N", 8.105, 0.444, 23.782], ["N", 8.105, 9.866, 23.918], ["Rh", 6.564, 7.311, 26.35], ["Rh", 3.994, 6.707, 26.419], ["Rh", 11.017, 6.066, 26.439], ["Rh", 8.423, 5.422, 26.432], ["Rh", 5.85, 4.803, 26.376], ["Rh", 3.254, 4.214, 26.16], ["Rh", 10.255, 3.517, 26.068], ["Rh", 7.634, 2.837, 26.047], ["Rh", 5.016, 2.222, 26.05], ["Rh", 2.486, 1.587, 26.244], ["Rh", 9.545, 0.916, 26.273], ["Rh", 6.991, 0.248, 26.245], ["Rh", 7.412, 9.915, 26.062], ["Rh", 4.79, 9.303, 26.055], ["Rh", 11.778, 8.62, 26.072], ["Rh", 9.159, 7.902, 26.137], ["Rh", 7.687, 8.421, 28.443], ["Rh", 5.092, 7.793, 28.52], ["Rh", 2.501, 7.149, 28.555], ["Rh", 9.535, 6.494, 28.571], ["Rh", 6.952, 5.839, 28.584], ["Rh", 4.365, 5.181, 28.55], ["Rh", 1.773, 4.524, 28.496], ["Rh", 8.79, 3.867, 28.465], ["Rh", 6.189, 3.23, 28.426], ["Rh", 3.604, 2.609, 28.414], ["Rh", 1.025, 1.959, 28.438], ["Rh", 8.06, 1.308, 28.43], ["Rh", 5.485, 0.658, 28.397], ["Rh", 2.911, 0.001, 28.383], ["Rh", 3.256, 9.695, 28.389], ["Rh", 10.277, 9.042, 28.402], ["Rh", 8.787, 9.513, 30.632], ["Rh", 6.204, 8.876, 30.655], ["Rh", 3.617, 8.229, 30.68], ["Rh", 10.642, 7.582, 30.697], ["Rh", 8.057, 6.928, 30.702], ["Rh", 5.466, 6.272, 30.704], ["Rh", 2.878, 5.613, 30.692], ["Rh", 9.903, 4.958, 30.684], ["Rh", 7.312, 4.305, 30.681], ["Rh", 4.722, 3.656, 30.666], ["Rh", 2.138, 3.02, 30.658], ["Rh", 9.166, 2.375, 30.648], ["Rh", 6.582, 1.734, 30.632], ["Rh", 4.003, 1.091, 30.619], ["Rh", 1.417, 0.446, 30.633], ["Rh", 11.375, 10.156, 30.635]]}, "run_times": ["r²SCAN relaxation of a bulk crystal, in our DFT code, 2 runs (1 to 2 atoms): 6 s each on 8 vCPUs (AMD EPYC).", "r²SCAN relaxation of the bulk crystals on their common plane lattice, in our DFT code (1 atoms): 128 s on 8 vCPUs (AMD EPYC).", "search for the stack's forms with the learned potentials PET-MAD-XS and PET-MAD, 2 runs (248 atoms): 1,209 to 1,262 s each on 16 vCPUs (AMD EPYC, Intel Xeon).", "r²SCAN relaxation of the stack, in our DFT code, 6 runs (244 to 248 atoms): 36 to 61 s each on one H200.", "r²SCAN single point of a strained bulk crystal, in our DFT code (1 atoms): 73 s on 8 vCPUs (AMD EPYC).", "r²SCAN single point, in our DFT code, 4 runs (80 to 248 atoms): 103 to 434 s each on one H200.", "r²SCAN relaxation of one of the parted halves, in our DFT code, 3 runs (80 to 168 atoms): 13 to 42 s each on one H200.", "PBEsol relaxation of a bulk crystal, in our DFT code (1 atoms): 5 s on 8 vCPUs (AMD EPYC).", "PBEsol single point, in our DFT code, 3 runs (80 to 248 atoms): 19 to 65 s each on one H200.", "RPBE relaxation of a bulk crystal, in our DFT code (1 atoms): 5 s on 8 vCPUs (AMD EPYC).", "RPBE single point, in our DFT code, 3 runs (80 to 248 atoms): 25 to 78 s each on one H200.", "r²SCAN transmission in our DFT code (408 atoms): 313 s on one H200.", "PBEsol transmission in our DFT code (408 atoms): 270 s on one H200.", "LAK transmission in our DFT code (408 atoms): 366 s on one H200."]}